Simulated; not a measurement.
{"formula": "Na4MgTeO6", "space_group": "C2", "property": "point defect", "of": {"defect": "Te vacancy"}, "method": {"name": "r²SCAN supercell at one k-point, searched from several starting structures in PBEsol, corrected for its size, and set against HSE06's band edges", "program": "VASP 6.6.1, with our DFT code for the band edges and the permittivity, and pydefect 0.10.1 for the correction"}, "notes": ["Charges from +4 to −6 were calculated, in a supercell of 96 atoms whose images lie 10.9 Å apart. There, at one mean-value k-point, away from Γ, VASP relaxed 103 defect structures with PBEsol, and then, with r²SCAN, the best at each charge that the defect held. A relaxation stops, often at its first step in the second functional, once it is predicted to gain under 4 meV more in the first or 8 meV in the second, and that gain is counted. One that runs out of steps may have up to 50 meV left. The size correction (after Kumagai and Oba) uses a static permittivity of 6.8 to 10.8 by axis.", "Each charge's spin was chosen at a k-point that splits degenerate levels, and in PBEsol unless another came close there, so a higher one may be the true one. Only the nearest neighbours are listed, so longer bonds may be left out.", "The remaining notes are on the crystal's structure and ground state.", "The gap in r²SCAN is typically 20 to 30% too narrow, by our tests."], "caution": "Some of these results are doubtful; see the notes after them.", "values": {"stable_charges": null, "transition_levels": null, "formation_energy_with_fermi_level_at_valence_band_top_eV": null, "formation_energy_with_fermi_level_in_mid_gap_eV": null}, "structure": {"cell": {"a": 5.449, "b": 9.397, "c": 5.67, "beta": 109.25}, "sites": [["Na", "2a", 0, 0, 0], ["Na", "2a", 0, 0.3177, 0], ["Na", "2a", 0, 0.6637, 0], ["Na", "2b", 0, 0.1597, 0.5], ["Mg", "2b", 0, 0.8273, 0.5], ["Te", "2b", 0, 0.4927, 0.5], ["O", "4c", 0.2001, 0.6477, 0.7077], ["O", "4c", 0.225, 0.4811, 0.296], ["O", "4c", 0.2361, 0.351, 0.709]], "relaxed_in": "r²SCAN", "starting_structure": "a guess, made by putting other elements into another crystal's structure, and relaxing or resizing it with learned potentials"}, "ground_state": {"method": "r²SCAN", "program": "our DFT code", "energy_above_hull_meV_per_atom": 0, "magnetic_order": "none"}, "notes_on_the_results": {"notes": ["The band edges are HSE06's, by our DFT code, 4.6 eV apart. Aligned by the mean electrostatic potential, HSE06's valence-band top lies 0.86 eV below r²SCAN's, and its conduction-band bottom 0.27 eV above r²SCAN's, whose gap is 3.48 eV with the supercell's settings. These values leave out spin–orbit coupling, which hardly changes the ground state's gap. Unless it is said below, a deep level stays put while those edges move, so its depth changes by that edge's shift.", "The defect's levels aren't settled, since at a charge of 0 and −3 a run didn't finish or didn't settle.", "The study goes on without counting those runs of the defect, so none of the numbers below is settled. That leaves no calculated state at a charge of −3, though one there may be stable. It may lie far lower, so any formation energy below may be far too high, and any charge beyond those that were calculated is a guess. As the Fermi level rises through the gap, the defect's charge goes from +3 to +2, then +1, then −1, then −2, then −4. (+3/+2) lies 1.33 eV above the valence-band top and 3.27 eV below the conduction-band bottom. (+2/+1) lies 1.42 eV above the valence-band top and 3.19 eV below the conduction-band bottom. (+1/−1) lies 2.36 eV above the valence-band top and 2.24 eV below the conduction-band bottom. It takes more than one electron at once (negative U), and there the charge 0 lies 0.36 eV higher. (−1/−2) lies 3.22 eV above the valence-band top and 1.39 eV below the conduction-band bottom. (−2/−4) isn't settled: at a charge of −3, a state that holds its hole may be missing. Whatever that state's energy, the charges −2 and −4 cross 4.16 eV above the valence-band top and 0.44 eV below the conduction-band bottom. The charge of −2 may not be stable at all, since the state at a charge of −3 may lie lower.", "At a charge of −4, with two unpaired electrons and 93% of the atoms' spin on six O, its 6 nearest O (at first 1.96 Å away) move about 0.45 Å outwards. At a charge of −2, with four unpaired electrons and 92% of the atoms' spin on six O, its 6 nearest O (at first 1.96 Å away) move about 0.4 Å outwards. At a charge of −1, with five unpaired electrons and 92% of the atoms' spin on six O, its 6 nearest O (at first 1.96 Å away) move about 0.35 Å outwards. At a charge of +1, with one unpaired electron and 92% of the atoms' spin on three O, one O atom nearby moves 2.4 Å, into the empty site, and then has 2 O at 1.41 to 1.46 Å. At a charge of +2, with two unpaired electrons and 98% of the atoms' spin on six O, its 6 nearest O (at first 1.96 Å away) move about 0.3 Å inwards, and 6 atoms have between them formed 3 O–O bonds of 1.41 Å.", "Formation energy, not settled: 6.74 eV with the Fermi level in mid-gap (1.69 eV at the valence-band top and 2.30 eV at the conduction-band bottom), under the conditions of growth that favour the defect most, with a chemical potential, counted from the element at 0 K, of −5.58 eV for Te, in equilibrium with O₂ gas at 1000 K and 1 bar, solid MgO from the Materials Project and solid Na₆TeO₆ (structure by analogy). Under the conditions that favour it least, it costs 5.46 eV more.", "At a charge of 0 the defect can capture a hole from the valence-band top, which frees 2.73 eV. Its luminescence isn't settled, since its levels aren't, so these numbers are only for information. The atoms then rearrange, by 11.6 amu^½ Å in mass-weighted distance, and give 1.25 eV to phonons, so the emission peaks at 1.48 eV. Of that relaxation, 0.43 eV is the correction for the cell's size, mostly for the ions' polarisation beyond it. The motion and its forces are only those within the cell. An atom moves by 1.5 Å or more, so that distance is too long if a like site lies nearer. By the forces that set off that motion, the phonons' mean energy is 52 meV, and so the Huang–Rhys factor is 24. That makes the band 0.60 eV wide at half its height in the cold, and 0.69 eV at 300 K. The two states' parabolas cross 0.44 eV up, which is the classical barrier to capture without light. Any error in HSE06's gap passes into these energies. This capture is at the level (+1/0), 2.73 eV above the valence-band top and 1.87 eV below the conduction-band bottom. That isn't among the levels above, since the state at a charge of 0 misses being stable by 0.36 eV where it comes nearest. In that state, one O atom nearby moves 1.1 Å, and then has 1 O at 1.53 Å, while 3 other O atoms move 0.6 to 1.1 Å, and 6 atoms have between them formed 3 O–O bonds of 1.53 Å.", "At a charge of 0 and −2 at least one starting structure didn't settle, or rearranged the whole cell, and is left out. At a charge of −4 or above, the vacancy's holes can bond the anions around it in many ways. So further starting structures brought those anions together, or moved one towards the empty site. The most promising new structures, if any, were also relaxed in r²SCAN, and count where it finds them clearly lower. A still lower one isn't ruled out.", "Another form of this crystal is 1 meV per atom lower, so this one may be unstable to a distortion that this supercell can't hold."], "on_the_method": {"known_error": "This sort of defect wasn't checked systematically, but donors' levels deeper than 0.1 eV were 0.4 eV from measured ones on average, and anion vacancies' 0.6 eV; formation energies were 0.5 eV off for Schottky and Frenkel pairs, nearly all in halides, and a like calculation of neutral oxygen vacancies was 0.8 eV off."}}, "run_times": {"this_property": ["Our DFT code, r²SCAN single point (12 atoms, 84 k-points): 12 s on 4 vCPUs (Intel Xeon).", "Our DFT code, HSE06 single point with band energies (12 atoms, 36 k-points, bands at 1 k-point): 48 s on 16 vCPUs (Intel Xeon).", "Our DFT code, r²SCAN single point with band energies (12 atoms, 135 k-points, bands at 4 k-points): 17 s on 4 vCPUs (Intel Xeon).", "Our DFT code, r²SCAN DFPT Γ-point phonons, permittivity and Born charges with their ground state (12 atoms, 84 k-points, further k-points of its own for the field's response): 41 s on 16 vCPUs (Intel Xeon).", "pydefect, finite-size charge corrections, 104 runs: 1 to 4 s each on 4 vCPUs, summing to 4.2 min.", "Its runs, timed or not, include those on the perfect crystal, and any on an element, but not those behind its hull of competing phases."]}}